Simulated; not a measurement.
{"formula": "Mg2OSe", "space_group": "Pmmn", "property": "point defect", "of": {"defect": "Tm on Mg's site", "site": ["Mg", "2a", 0.25, 0.25, 0.1697]}, "method": {"name": "r²SCAN supercell at one k-point, searched from several starting structures in PBEsol, relaxed in VASP, given its energies by single points in our DFT code, corrected for its size, and set against HSE06's band edges, with the 4f electrons of Tm held in the core, as many as Tm³⁺ has", "program": "VASP 6.6.1 for the supercells' structures, with our DFT code for their energies, our DFT code for the band edges and the permittivity, and pydefect 0.10.1 for the correction", "known_error": "This sort of defect wasn't checked systematically, but donors' levels deeper than 0.1 eV were 0.4 eV from measured ones on average, and anion vacancies' 0.6 eV; any level at which the 4f shell of Tm gains or loses an electron is missing, and so is any charge that needs one; formation energies were 0.5 eV off for Schottky and Frenkel pairs, nearly all in halides, and a like calculation of neutral oxygen vacancies was 0.8 eV off. All those tests but the oxygen vacancies' had VASP's energies for the supercells, and not our DFT code's. The cells weren't relaxed again in our DFT code, which would usually change the energies only slightly. A capture's relaxation and emission peak are more sensitive to that."}, "notes": ["Charges from +1 to −1 were calculated, in a supercell of 64 atoms whose images lie 10.9 Å apart. There, at one mean-value k-point, away from Γ, VASP relaxed eleven defect structures with PBEsol, and then, with r²SCAN, the best at each charge that the defect held. A relaxation stops, often at its first step in the second functional, once it is predicted to gain under 4 meV more in the first or 8 meV in the second, and that gain is counted. One that runs out of steps may have up to 50 meV left. The size correction (after Kumagai and Oba) uses a static permittivity of 12.6 to 15.2 by axis. Of two sites it is on the one that is lowest at a charge of +1, by 0.20 eV in PBEsol. Its other charges were started only there, and on another site its levels may differ.", "Aligned by the mean electrostatic potential, HSE06's valence-band top lies 0.36 eV below r²SCAN's, and its conduction-band bottom 0.12 eV below r²SCAN's, whose gap is 3.33 eV with the supercell's settings. Unless it is said below, a deep level stays put while those edges move, so its depth changes by that edge's shift.", "The 4f electrons of Tm are held in the core, so any band edge, level or trapping that they would bring is left out.", "The remaining notes are on the crystal's structure and ground state.", "The gap in r²SCAN is typically 20 to 30% too narrow, by our tests."], "caution": "Some of these results are doubtful; see the notes after them.", "structure": {"origin_choice": 2, "cell": {"a": 3.684, "b": 4.047, "c": 8.092}, "sites": [["Mg", "2a", 0.25, 0.25, 0.1697], ["Mg", "2b", 0.25, 0.75, 0.4538], ["O", "2a", 0.25, 0.25, 0.4237], ["Se", "2a", 0.25, 0.25, 0.8339]], "relaxed_in": "r²SCAN", "starting_structure": "a calculated one from the Alexandria database"}, "values": {"host_band_gap_eV": 3.57, "stable_charges": [1, 0], "further_charges_may_be_stable": true, "transition_levels": [{"charges": "+1/0", "above_valence_band_eV": 2.94, "below_conduction_band_eV": 0.63, "kind": "electron localised at the defect"}], "formation_energy_with_fermi_level_at_valence_band_top_eV": {"+1": -1.88, "0": 1.05}, "formation_energy_with_fermi_level_in_mid_gap_eV": -0.1, "growth_for_these_energies": {"favours_the_defect": "most", "chemical_potentials_from_elements_at_0_K_eV": {"Tm": -1.33, "Mg": 0.0}, "in_equilibrium_with": ["the phases into which the crystal would decompose, in its place", "elemental Mg", "solid MgO from the Materials Project", "solid MgSe from the Materials Project", "solid Tm₂O₂Se (structure by analogy)"]}, "unpaired_electrons_outside_4f_shells": {"+1": 0, "0": 1}, "capture_of_a_carrier": {"charge_before": 0, "captures": "hole", "zero_phonon_line_eV": 2.94, "relaxation_energy_eV": 0.47, "mean_phonon_energy_meV": 36, "huang_rhys_factor": 13.0, "classical_barrier_to_nonradiative_capture_eV": 3.26, "emission_peak_if_radiative_eV": 2.47, "emission_width_at_300_K_eV": 0.39}}, "ground_state": {"method": "r²SCAN", "program": "our DFT code", "energy_above_hull_meV_per_atom": 71, "magnetic_order": "none"}, "notes_on_the_results": {"notes": ["The formation energies and levels are from single points in our DFT code with r²SCAN, at the same k-point, on the structures that VASP relaxed: the perfect cell's and the defect's at charges of +1, 0 and −1, and also as the trapped electron distorts it. The elements' energies are our DFT code's too, as the chemical potentials are. The structures, the spins, the orbitals that decide which states count and the relaxation that follows a capture are VASP's. So are r²SCAN's own gap and band edges above. Our DFT code holds the 4f electrons of Tm in the core too, with an f projector that was set by agreement with VASP.", "At the level (+1/0) the electron is localised on a single Tm (one with 1 O and 5 Se neighbours). Its energy is taken from the orbital that it fills, in the distorted cell with that orbital empty, since r²SCAN would spread it out, and moves with the conduction-band bottom from r²SCAN to HSE06. It isn't known whether the defect can turn negative, since no starting structure put a second electron into the first one's distortion.", "At a charge of +1, it has 1 O at 2.16 Å and 5 Se at 2.75 to 2.79 Å, where Mg had 1 O at 2.06 Å and 5 Se at 2.73 Å. At a charge of 0 the defect has the localised electron. 73% of its orbital is on one Tm. The Tm's bond to O, of 2.16 Å, lengthens by 0.03 Å, and its 5 bonds to Se, of 2.75 to 2.79 Å, lengthen by between 0.01 and 0.06 Å.", "The competing phases have Tm only as trivalent, so a real phase with another valence could raise the defect's least cost. These energies put the crystal 71 meV per atom above its competing phases of other formulas, so it is taken as level with them, which narrows the chemical potentials' range or fixes them.", "At a charge of 0 the defect can capture a hole from the valence-band top, which frees 2.94 eV. The atoms then move, by 2.0 amu^½ Å in mass-weighted distance, and give 0.47 eV to phonons, so the emission peaks at 2.47 eV. Of that relaxation, 0.26 eV is the correction for the cell's size, mostly for the ions' polarisation beyond it. The motion and its forces are only those within the cell. By the forces that set off that motion, the phonons' mean energy is 36 meV, and so the Huang–Rhys factor is 13. That makes the band 0.31 eV wide at half its height in the cold, and 0.39 eV at 300 K. The two states' parabolas cross 3.3 eV up, which is the classical barrier to capture without light. Any error in HSE06's gap passes into these energies. Stiff modes rule the phonons' mean energy, so the Huang–Rhys factor is a lower bound. This isn't the light of a transition within Tm's own d or f shells, which wasn't calculated. In our tests in GaN, this method's emission peaks were 0.15 to 0.9 eV too low.", "With the Fermi level at the valence-band top, the formation energy is 5.88 eV at a charge of −1. By these runs that charge is never stable, and in a larger cell the defect may not keep it.", "O₂ is taken as no richer than at 1000 K and 1 bar, and all else is at 0 K. With the Fermi level less than 1.88 eV above the valence-band top its energy is below zero, so it would form until it had pushed the Fermi level back. No growth is in equilibrium with so unstable a crystal. Its own atoms' chemical potentials are on average 0.07 eV higher than those that are used, and one element's may be many times that, which would shift the formation energies, but not the levels.", "Only the nearest neighbours are listed, so longer bonds may be left out. HSE06 often makes so wide a gap too narrow, by a few tenths of an eV or, in the widest, by over 2 eV, so levels may lie further from one edge or both than is given, and one just inside the true gap may be missed. The edges' error also passes into the formation energies of charged states, and of those with a shallow or localised carrier."]}, "run_times": {"this_property": ["Our DFT code, r²SCAN single point (8 atoms, 72 k-points): 5 s on 4 vCPUs (Intel Xeon 6975P-C).", "Our DFT code, HSE06 single point with band energies (8 atoms, 75 k-points, bands at 3 k-points): 28 s on 16 vCPUs (Intel Xeon).", "Our DFT code, r²SCAN single point with band energies (8 atoms, 160 k-points, bands at 4 k-points): 5 s on 4 vCPUs (AMD EPYC 9R45).", "Our DFT code, r²SCAN DFPT Γ-point phonons, permittivity and Born charges with their ground state (8 atoms, 72 k-points, 500-point k-mesh for the density and further k-points of its own for the field's response): 26 s on 16 vCPUs (AMD EPYC).", "pydefect, finite-size charge corrections, 17 runs: 2 to 4 s each on 4 vCPUs, summing to 47 s.", "Our DFT code, r²SCAN single point, 4 runs (64 atoms, 1 k-point): from 11 s (charged cell) to 19 s (spin-polarised) on 16 vCPUs (Intel Xeon), summing to 54 s.", "Our DFT code, r²SCAN single point (64 atoms, 1 k-point): 26 s on 4 vCPUs (Intel Xeon).", "Our DFT code, r²SCAN single point with band energies (8 atoms, 160 k-points, bands at 18 k-points): 15 s on 4 vCPUs (Intel Xeon).", "Its runs, timed or not, include those on the perfect crystal, and any on an element, but not those behind its hull of competing phases."]}}